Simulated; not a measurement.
{"formula": "NiMnO3", "space_group": "R-3", "property": "shifts of the vibrations at Γ with pressure", "method": {"name": "harmonic modes at Γ, from force constants by displacements in r²SCAN+U, in cells with 2% less and more volume, with the shape and atoms relaxed, in the same magnetic order", "program": "The DFT code, with our own scripts for the modes and their slopes", "known_error": "We haven't tested a magnet's slopes against measurement, but in 14 insulators without moments, half of 62 measured slopes, all under 10 cm⁻¹ per GPa, were met within 0.4."}, "notes": ["A Grüneisen parameter is −d ln ν/d ln V, and a slope is that times the frequency over the bulk modulus, both at zero pressure and 0 K.", "Polar modes are taken at their transverse frequencies.", "In our tests, two codes' Grüneisen parameters differed by up to 0.15 for lines above 170 cm⁻¹, and mostly by up to 0.4 for those from 90 to 150, and none under 90 was compared.", "The remaining notes are on the crystal's structure and ground state.", "In our tests on oxides, the gap in r²SCAN with a U missed measured ones by 0.5 eV on average, and was about as often too wide as too narrow.", "r²SCAN+U can choose the wrong magnetic order, or give one to a crystal that really has none."], "values": {"highest_mode_slope_cm-1_per_GPa": 4.4, "highest_mode_gruneisen_parameter": 1.35, "least_gruneisen_parameter_of_modes_from_50_cm-1": 0.77, "modes": [{"frequency_cm-1": 196, "symmetry": "Ag", "allowed_in": "Raman", "gruneisen_parameter": 2.01, "slope_cm-1_per_GPa": 1.9, "kinetic_energy_and_motion": "Ni 87%"}, {"frequency_cm-1": 246, "symmetry": "Eg", "allowed_in": "Raman", "gruneisen_parameter": 1.78, "slope_cm-1_per_GPa": 2.1, "kinetic_energy_and_motion": "Ni 93%"}, {"frequency_cm-1": 250, "symmetry": "Eu", "allowed_in": "infrared", "gruneisen_parameter": 1.89, "slope_cm-1_per_GPa": 2.3, "kinetic_energy_and_motion": "Ni 59%, Mn 35%"}, {"frequency_cm-1": 289, "symmetry": "Au", "allowed_in": "infrared", "gruneisen_parameter": 2.13, "slope_cm-1_per_GPa": 3.0, "kinetic_energy_and_motion": "Ni 60%, O 29%; stretches Ni–O"}, {"frequency_cm-1": 292, "symmetry": "Ag", "allowed_in": "Raman", "gruneisen_parameter": 0.77, "slope_cm-1_per_GPa": 1.1, "kinetic_energy_and_motion": "Mn 85%"}, {"frequency_cm-1": 336, "symmetry": "Eg", "allowed_in": "Raman", "gruneisen_parameter": 0.83, "slope_cm-1_per_GPa": 1.4, "kinetic_energy_and_motion": "O 91%"}, {"frequency_cm-1": 413, "symmetry": "Au", "allowed_in": "infrared", "gruneisen_parameter": 1.1, "slope_cm-1_per_GPa": 2.2, "kinetic_energy_and_motion": "O 81%, Mn 16%"}, {"frequency_cm-1": 414, "symmetry": "Eg", "allowed_in": "Raman", "gruneisen_parameter": 0.85, "slope_cm-1_per_GPa": 1.7, "kinetic_energy_and_motion": "Mn 85%"}, {"frequency_cm-1": 421, "symmetry": "Eu", "allowed_in": "infrared", "gruneisen_parameter": 1.06, "slope_cm-1_per_GPa": 2.2, "kinetic_energy_and_motion": "O 94%"}, {"frequency_cm-1": 448, "symmetry": "Ag", "allowed_in": "Raman", "gruneisen_parameter": 1.03, "slope_cm-1_per_GPa": 2.2, "kinetic_energy_and_motion": "O 98%"}, {"frequency_cm-1": 515, "symmetry": "Eg", "allowed_in": "Raman", "gruneisen_parameter": 1.35, "slope_cm-1_per_GPa": 3.4, "kinetic_energy_and_motion": "O 98%; stretches Mn–O"}, {"frequency_cm-1": 518, "symmetry": "Eu", "allowed_in": "infrared", "gruneisen_parameter": 1.5, "slope_cm-1_per_GPa": 3.8, "kinetic_energy_and_motion": "O 77%, Mn 22%; stretches Mn–O"}, {"frequency_cm-1": 550, "symmetry": "Ag", "allowed_in": "Raman", "gruneisen_parameter": 1.38, "slope_cm-1_per_GPa": 3.7, "kinetic_energy_and_motion": "O 96%; stretches Mn–O"}, {"frequency_cm-1": 581, "symmetry": "Eu", "allowed_in": "infrared", "gruneisen_parameter": 1.6, "slope_cm-1_per_GPa": 4.5, "kinetic_energy_and_motion": "O 93%; stretches Ni–O and Mn–O"}, {"frequency_cm-1": 589, "symmetry": "Au", "allowed_in": "infrared", "gruneisen_parameter": 1.36, "slope_cm-1_per_GPa": 3.9, "kinetic_energy_and_motion": "O 61%, Mn 39%; stretches Mn–O"}, {"frequency_cm-1": 632, "symmetry": "Au", "allowed_in": "infrared", "gruneisen_parameter": 1.24, "slope_cm-1_per_GPa": 3.8, "kinetic_energy_and_motion": "O 100%; stretches Mn–O"}, {"frequency_cm-1": 633, "symmetry": "Eg", "allowed_in": "Raman", "gruneisen_parameter": 1.63, "slope_cm-1_per_GPa": 5.0, "kinetic_energy_and_motion": "O 94%; stretches Mn–O and Ni–O"}, {"frequency_cm-1": 677, "symmetry": "Ag", "allowed_in": "Raman", "gruneisen_parameter": 1.35, "slope_cm-1_per_GPa": 4.4, "kinetic_energy_and_motion": "O 100%; stretches Ni–O and Mn–O"}], "bulk_modulus_GPa": 206, "percent_change_of_axes_for_1_percent_of_volume": {"a": 0.3, "c": 0.41}}, "structure": {"cell": {"a": 4.908, "c": 13.618}, "sites": [["Ni", "6c", 0, 0, 0.1441], ["Mn", "6c", 0, 0, 0.3433], ["O", "18f", 0.0192, 0.3148, 0.2554]], "relaxed_in": "r²SCAN+U (U = 2.4 eV on Ni and 1.7 eV on Mn)", "starting_structure": "a calculated one from the Materials Project"}, "ground_state": {"method": "r²SCAN+U", "program": "dft", "energy_above_hull_meV_per_atom": 0, "magnetic_order": "ferrimagnetic"}, "notes_on_the_results": {"notes": ["A separate calculation of its harmonic spectrum, by frozen waves, found no imaginary mode at its own wavevectors."]}, "run_times": {"this_property": ["r²SCAN+U relaxation in a fixed cell, 5 runs (10 atoms, 432 k-points, spin-polarised): from 10 s (2 steps) to 19 s (4 steps) on 16 vCPUs (AMD EPYC), summing to 65 s.", "r²SCAN+U finite-difference Γ-point phonons with their ground state, 3 runs (10 atoms, 196 k-points, spin-polarised): 60 to 83 s each on 16 vCPUs (AMD EPYC), summing to 3.6 min.", "Together these used 76 vCPU-minutes."]}}